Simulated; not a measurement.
{"material": "amorphous Si₉₁Ti₉ oxynitride with 29% N", "family": "silicate, aluminate and oxynitride glasses", "design": {"Al": 0, "Mg": 0, "Sr": 0, "La": 0, "Y": 0, "Sc": 0, "Ta": 0, "Ti": 9, "nitrogen": 29}, "nominal_atomic_percent": {"Si": 33.13, "Ti": 3.28, "O": 45.15, "N": 18.44}, "method": "A learned potential (a NEP fitted to r²SCAN) cooled 16 melts of about 401 atoms from 4161 K at 7 K/ps in LAMMPS. Anions were kept from pairing in the melts, and any percentage of N in the name is of the anions. The densities and neighbours are the potential's, at 300 K, over the 16 that stayed amorphous. The mean coordination counts the anions around a cation, which lie within 2.1 Å of Si and 2.55 Å of Ti, or 0.1 Å more for nitrogen. The neighbours are counted in the same way. The rest are means over small cells, which the potential quenched faster. r²SCAN in the DFT code relaxed the atoms without spin, in a cell whose volume the potential had set, and HSE06 was run on the result. A gap lies between a cell's highest filled and lowest empty levels at Γ, so tail and defect states count. The formation energy is from the elements' crystals and O₂ and N₂ molecules, with no correction. The quench is many orders of magnitude faster than any real melt's, and the glass has no hydrogen or pores, so a deposited film may be denser or lighter. This composition may crystallise, unmix or lose nitrogen when it is really melted.", "check_against_measurements": {"summary": "This method's density was compared with 56 measurements on bulk silicate, aluminate and oxynitride glasses, of which 23 were new after the potential's last refit. It was 4% low on average and 11% low at worst, in the only glass with Ta, and a change between two glasses was off by 3.7% (root mean square). Only one glass had Ti, and every one with nitrogen also had Mg, Sr, Sc, Y or La. The number density is the same quantity over the known mean mass, so it has the same errors. No deposited film was compared, and nor was any gap, formation energy or coordination number.", "properties": {"density": {"bar": "met", "least_change_taken_as_resolved": "8%"}, "number density": {"bar": "met", "least_change_taken_as_resolved": "8%"}}}, "density_g_per_cm3": {"mean": 2.586, "standard_error": 0.01}, "atoms_per_nm3": {"mean": 75.31, "standard_error": 0.297}, "mean_coordination": {"mean": 4.045, "standard_error": 0.003}, "formation_energy_ev_per_atom": {"mean": -2.298, "standard_error": 0.015}, "r2scan_gap_ev": {"mean": 2.145, "standard_error": 0.271}, "hse06_gap_ev": {"mean": 3.266, "standard_error": 0.277}, "each_glass_density_g_per_cm3": [2.599, 2.621, 2.573, 2.516, 2.626, 2.607, 2.623, 2.596, 2.588, 2.637, 2.55, 2.624, 2.499, 2.572, 2.593, 2.551], "neighbours": {"Si": {"O": {"number": 2.53, "distance_angstrom": 1.634}, "N": {"number": 1.469, "distance_angstrom": 1.735}}, "Ti": {"O": {"number": 2.643, "distance_angstrom": 1.932}, "N": {"number": 1.871, "distance_angstrom": 1.99}}}, "small_cells": {"asked": 6, "relaxed": 6, "with_hse06": 6, "whose_relaxation_ended_early": 0, "with_crystalline_order": 0}, "run_times": ["a learned potential's quench at 7 K/ps in LAMMPS, 4 melts to a run, 4 runs (401 atoms): 4,986 to 5,701 s each on 4 vCPUs (AMD EPYC).", "a learned potential's quench of 6 small cells in LAMMPS (77 atoms): 268 s on 4 vCPUs (AMD EPYC).", "r²SCAN relaxation, 6 runs (77 to 82 atoms): 15 to 56 s each on 16 vCPUs (AMD EPYC, Intel Xeon).", "r²SCAN single point, 6 runs (77 to 82 atoms): 5 to 26 s each on 16 vCPUs (AMD EPYC, Intel Xeon).", "HSE06 single point, 6 runs (77 to 82 atoms): 13 to 27 s each on 16 vCPUs (AMD EPYC, Intel Xeon)."]}